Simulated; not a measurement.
{"formula": "NdRu4B4", "space_group": "I4_1/acd", "property": "relaxed structure and formation energy", "method": {"name": "r²SCAN", "program": "our DFT code", "known_error": "On compounds of trivalent lanthanides with 4f in the core in our tests, it missed measured volumes by 1.5% and five formation enthalpies by 0.1 eV per atom on average. Its competing phases and elements may have used any of our builds. Put on one zero, their energies agreed within 0.13 meV per atom in nine of ten, but about one magnetic run in fifty ended in another state."}, "notes": ["A learned potential took the relaxation's first steps, and DFT finished it. No distortion of lower symmetry was looked for, except any that an order of spins or orbitals brings, so the crystal may be unstable against one.", "The hull is built from a list of measured and predicted phases of these elements, in the same method. Most of those were relaxed by a learned potential and then loosely by DFT, which in a few left the potential's cell as it was.", "The states at the Fermi level are averaged over about 0.1 eV.", "The formation energy is relative to double hcp Nd, hcp Ru and α-rhombohedral B.", "A real form can lie above another if it is made at high pressure or temperature. DFT can also misrank two forms, as r²SCAN puts rutile above anatase, and hcp Co above bcc.", "Nd is calculated as trivalent, with its 4f electrons held in the core, so their moment and levels are left out. Its PAW file is pslibrary's, regenerated with an added f projector that was set by agreement with VASP.", "Holding 4f in the core leaves false steps in formation energy from one lanthanide to the next. The energy above the hull mostly cancels these steps. A frozen 4f shell overstates the lanthanides' contraction."], "values": {"formation_energy_eV_per_atom": -0.487, "energy_above_hull_meV_per_atom": 36, "band_gap_eV": 0.0, "states_at_fermi_level_per_eV_per_atom": 0.76, "unenhanced_sommerfeld_coefficient_mJ_per_K2_per_mol_of_atoms": 1.79, "density_g_per_cm3": 9.24, "volume_Å3_per_atom": 11.82, "magnetic_order_without_4f_moments": "none", "dimensions_of_bonding": 3, "is_polar": false, "nearest_neighbours_Å": {"B–B": 1.82, "Ru–B": 2.14, "Nd–Ru": 2.95}, "neighbours": {"Nd": "12 Ru (4 at 2.95, 4 at 3.17 and 4 at 3.22 Å) and 12 B (4 at 2.99, 4 at 3.03 and 4 at 3.20 Å)", "Ru": "5 B at 2.14 to 2.30 Å, 6 Ru at 2.71 to 3.15 Å and 3 Nd (1 at 2.95, 1 at 3.17 and 1 at 3.22 Å)", "B": "1 B at 1.82 Å, 5 Ru at 2.14 to 2.30 Å and 3 Nd (1 at 2.99, 1 at 3.03 and 1 at 3.20 Å)"}, "lowest_mixture_of_other_formulas": [{"formula": "Nd2Ru7B8", "space_group": "P4_2/m", "share_of_atoms": 0.944, "formation_energy_eV_per_atom": -0.553, "structure_is_by_analogy": true}, {"formula": "Ru", "share_of_atoms": 0.056}], "energy_above_that_mixture_meV_per_atom": 36}, "structure": {"origin_choice": 2, "cell": {"a": 7.513, "c": 15.078}, "sites": [["Nd", "8b", 0, 0.25, 0.125], ["Ru", "32g", 0.1154, 0.1049, 0.4365], ["B", "32g", 0.1439, 0.0837, 0.2935]], "relaxed_in": "r²SCAN", "before_relaxation": {"source": "a calculated one from the Materials Project", "space_group": "I4_1/acd", "origin_choice": 2, "cell": {"a": 7.518, "c": 15.087}, "sites": [["Nd", "8b", 0, 0.25, 0.125], ["Ru", "32g", 0.1154, 0.1047, 0.4365], ["B", "32g", 0.1435, 0.0835, 0.2935]]}}, "notes_on_the_results": {"notes": ["Another structure of this formula, one built by analogy with a form of NdOs₄B₄, in space group P4_2/n, lies 35 meV per atom below the crystal. That structure has a formation energy of −0.522 eV per atom and 12.5 Å³ per atom, and is listed with 18 atoms in its primitive cell. On its own mesh of k-points, that structure's gap is zero in r²SCAN.", "The relaxed crystal is itself among the listed phases, one from the Materials Project, and the Materials Project or the COD lists a sample in its space group.", "No lower state came from starting with parallel or opposed spins."]}, "run_times": {"relaxation_and_ground_state": ["The learned potential PET-OMat, first guess at the structure, which DFT may not use (36 atoms): 8 s on 4 vCPUs (AMD EPYC).", "Our DFT code, r²SCAN single point, 2 runs (36 atoms): 18 s (75 k-points, light settings) and 25 s (3×3×3 k-mesh, spin-polarised) on 4 vCPUs (AMD EPYC).", "Our DFT code, r²SCAN single point, 11 runs: from 10 s (36 atoms, 128 k-points, light settings) to 68 s (72 atoms, 64 k-points, spin-polarised, light settings) on 16 vCPUs (AMD EPYC), summing to 3.8 min.", "Our DFT code, r²SCAN relaxation (36 atoms, 5×5×5 k-mesh, 5 steps): 19 s on 16 vCPUs (AMD EPYC).", "Our DFT code, r²SCAN single point with band energies (36 atoms, 147 k-points, bands at 70 k-points): 28 s on 16 vCPUs (AMD EPYC).", "Together these used 76 vCPU-minutes."]}}